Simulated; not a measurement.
{"film": "amorphous In–Zn oxide (In:Zn = 5:1)", "defect": "one H in an oxygen vacancy", "method": "Plane-wave PAW DFT in VASP 6.6.1, with the potentials In_d, Ga_d_GW, Zn, O and H, at 450 eV, in a periodic amorphous cell of about 72 metal atoms, made self-consistent at the one k-point (¼, ¼, ¼). Each run begins with a rough one in PBEsol, which in a charged cell gives a BRMIX warning, as it starts from neutral atoms. Every run is a single point at a structure that r²SCAN relaxed in our DFT code, in a cell that a learned potential had quenched. A defect's structure is a minimum from a search about one site. It needn't be the lowest there, nor its charge the stable one. The cell has one defect for about 100 O, and a uniform background cancels any charge. Its O are matched to the perfect film's by the least movement, which also names any vacant site, and a distance from the defect is from the nearest of that site and its H. r²SCAN and LAK are meta-GGAs, and HSE06 is a screened hybrid. A quadrupole coupling, as NMR sees it, is C_Q = eQV_zz/h, where V_zz is the largest principal value in size of the electric field gradient at the nucleus, with the atoms at rest and no spin. η is that tensor's asymmetry, from 0 to 1, and near 1 the sign of C_Q means little. Q is 2.85783 for ²H, −25.58 for ¹⁷O, 772 for ¹¹⁵In, 107 for ⁷¹Ga and 122 for ⁶⁷Zn, in mb (Pyykkö, Mol. Phys. 116, 1328, 2018), the last good to 8%. The cores are frozen, so their polarisation is left out. The atoms described are any H, any hydroxyl's O, the nearest metal to any H on metal and, where electrons are trapped, the nearby metal or pair of metals whose spheres gain most s electrons in r²SCAN. Beside an H, those must also match the metals that hold the electrons in our DFT code. If that leaves no O or no metal, the most changed one is added, which is that within 4 Å whose 1s level the defect moves most, up or down. In, Ga and Zn count as bonded to O within 2.65, 2.35 and 2.5 Å, and to H within 2.45, 2.2 and 2.25, and H to O within 1.3.", "film's_making": "The film is modelled by 7 cubic, periodic and stoichiometric cells of 174 atoms, with no surface and no hydrogen of their own. A learned potential cooled each from a melt, at 30 K/ps from 1,900 to 700 K, at no pressure. Most compositions were cooled more slowly, but those like this one then tend to crystallise. 1 more of this film's cells was dropped for beginning to crystallise. r²SCAN relaxed the cells to zero pressure, though a cube keeps a shear stress of about 1 GPa, and aged them: it put a vacancy (neutral, and +2) or a proton at each O, or a hydride beside each metal atom, relaxed, undid that and relaxed again, and kept any form that was over 0.04 eV lower with no O–O or metal–metal bond. A wider search can still find lower ones. A sputtered or ALD film isn't made so, and its structure may differ.", "known_errors": "Against PySCF's r²SCAN with all electrons in 11 small molecules, the gradients at In, Ga and Zn were on average 10 to 12% too small with the usual potentials, and 2 to 4% with semicore ones, which free the next s and p shells. With either they were about 4% too small at O, and 3% too large at H. In four cells of amorphous InGaZnO₄, semicore potentials raised In's by 10%, Ga's by 9% and Zn's by 4%. No value here is corrected for that. In five defects' cells with the usual potentials, a cutoff of 600 eV or four k-points moved an element's in r²SCAN by under 1% on average. No larger cell was tried, and no second code has repeated a film.", "lab_check": "Against seven measured couplings of Zn, Ga and O in crystalline oxides and hydroxides, r²SCAN's median miss was 20%, which misses our bar of 15%, LAK's 20% and HSE06's 18%. r²SCAN's were 20 to 26% too small at three Ga, 43% at the one Zn, and up to 17% too large at three O. With semicore potentials, which we tried afterwards, its median miss was 18%. We found none at In or H, or in a film.", "series": "Quadrupole couplings: single H atoms in oxygen vacancies in amorphous In–Zn oxide (In:Zn = 5:1)", "cell": {"name": "cell 5, site 143", "atoms_with_no_defect": "In60 Zn12 O102", "side_Å": 13.24, "film's_density_g/cm³": 6.63}, "charge": "+1", "hydrogen_is": "H on metal", "metals_about_the_vacant_site_in_the_perfect_film": "In2Zn2", "atoms_within_4_Å_of_the_defect_or_described_below,_by_their_numbers_in_this_cell,_xyz_in_Å": "the vacant site: -0.21 0.09 -0.13; H 173: 0.00 0.00 0.00; Zn 67: 1.28 0.90 0.76; In 40: 0.78 -1.51 -1.29; In 38: -1.57 -1.18 1.16; O 87: -0.70 -2.60 -0.09; Zn 71: -0.80 1.54 -2.33; O 148: 0.13 0.02 -2.83; O 98: 0.37 2.22 1.83; O 162: -0.50 -0.62 2.80; O 119: 2.61 -0.54 -1.34; O 157: 2.42 -0.42 1.77; O 171: 2.52 2.07 -0.44; O 102: -2.61 1.80 -1.61; O 96: -2.49 -1.40 -2.07; O 75: -3.46 -0.21 0.93; O 123: 2.08 -2.86 -0.18; O 131: -0.42 3.34 -1.79; In 6: -3.84 0.00 -1.29; In 3: -0.56 1.34 3.56; O 86: -0.11 -2.76 -2.74; In 26: 3.60 -1.49 0.23; In 47: 1.43 -1.37 3.39", "nuclei": [{"nucleus": "²H of atom 173", "is": "an H on metal", "neighbours_(and_how_many_O_each_metal_has)": "Zn at 1.73 Å (3 O), In at 2.13 Å (5 O), In at 2.28 Å (4 O); nearest O at 2.69 and 2.83 Å", "C_Q_MHz": {"r²SCAN": 0.032, "LAK": 0.033, "HSE06": 0.033}, "η": {"r²SCAN": 0.64, "LAK": 0.66, "HSE06": 0.63}}, {"nucleus": "¹⁷O of atom 87", "is": "the most changed O within 4 Å", "neighbours_(and_how_many_O_each_metal_has)": "In at 2.08 Å (4 O), In at 2.20 Å (5 O), In at 2.23 Å (5 O), In at 2.23 Å (6 O)", "from_the_defect_Å": 2.69, "in_the_perfect_film": "In at 2.12 Å (5 O), In at 2.18 Å (5 O), In at 2.18 Å (6 O), In at 2.24 Å (6 O)", "moved_from_there_Å": 0.09, "in_the_perfect_film_in_r²SCAN": {"C_Q_MHz": 2.46, "η": 0.72}, "C_Q_MHz": {"r²SCAN": 1.75, "LAK": 1.69, "HSE06": 1.8}, "η": {"r²SCAN": 0.72, "LAK": 0.72, "HSE06": 0.74}}, {"nucleus": "⁶⁷Zn of atom 67", "is": "the nearest metal to an H on metal", "neighbours": "O at 1.93, 2.02 and 2.08 Å; H at 1.73 Å; nearest metal In at 3.09 Å", "from_the_defect_Å": 1.73, "in_the_perfect_film": "O at 1.93, 1.97, 2.02 and 2.11 Å; nearest metal In at 3.07 Å", "moved_from_there_Å": 0.07, "in_the_perfect_film_in_r²SCAN": {"C_Q_MHz": 13.7, "η": 0.51}, "C_Q_MHz": {"r²SCAN": -12.8, "LAK": -12.9, "HSE06": -13.3}, "η": {"r²SCAN": 0.13, "LAK": 0.17, "HSE06": 0.17}}], "other_atoms_within_4_Å": {"columns": "the atom (and its neighbours), its distance from the defect in Å, C_Q in MHz in the perfect film in r²SCAN, the same here in r²SCAN, LAK and HSE06, and η here in r²SCAN", "rows": ["In 40 (5 O and 1 H, was 6 O) 2.13 -146 222 -220 234 0.99", "In 38 (4 O and 1 H, was 5 O) 2.27 122 147 147 157 0.76", "Zn 71 (4 O) 2.70 -20.2 35.5 36.1 36.2 0.88", "O 148 (In2Zn2) 2.72 1.14 0.99 1.00 0.98 0.94", "O 98 (In2Zn) 2.90 5.16 5.05 4.59 5.37 0.30", "O 162 (In3) 2.92 3.97 4.39 4.02 4.65 0.74", "O 119 (In3) 2.98 5.16 5.10 4.74 5.40 0.22", "O 157 (In3Zn) 3.03 -1.77 -1.90 -1.78 -1.97 0.65", "O 171 (In3Zn) 3.29 -2.88 -2.78 2.60 -2.98 0.91", "O 102 (In2Zn2) 3.30 1.76 1.25 1.16 1.37 0.81", "O 96 (In3) 3.35 5.10 5.20 4.81 5.51 0.62", "O 75 (In2Zn2) 3.44 2.25 2.64 2.45 2.85 0.86", "O 123 (In3) 3.54 2.93 3.01 2.67 3.23 0.77", "O 131 (In3Zn) 3.66 2.31 1.50 1.49 1.58 0.64", "In 6 (6 O) 3.81 175 -183 -182 -194 0.97", "In 3 (6 O) 3.84 -105 -117 -115 -123 0.83", "O 86 (In4) 3.87 2.62 2.40 2.28 2.52 0.40", "In 26 (5 O) 3.90 242 248 246 262 0.28", "In 47 (6 O) 3.92 150 160 158 167 0.82"]}, "run_times": ["r²SCAN ground state, with core levels and field gradients, in VASP, 2 runs (174 atoms): 440 to 475 s each on 16 vCPUs (AMD EPYC, Intel Xeon).", "LAK ground state, with core levels and field gradients, in VASP (174 atoms): 814 s on 16 vCPUs (Intel Xeon).", "HSE06 ground state, with core levels and field gradients, in VASP (174 atoms): 2,828 s on 16 vCPUs (AMD EPYC)."]}